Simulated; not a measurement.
{"formula": "Hf2CoCu", "space_group": "Fm-3m", "property": "plasma frequency and Fermi velocity", "method": {"name": "r²SCAN", "program": "The DFT code and BoltzTraP2 26.3.1", "known_error": "In our tests on 28 metals, its plasma frequencies missed the measured ones by 13% in the median and were mostly too high, most of all in the magnets Fe and FeSn, at 1.7 and 2.6 times the measured."}, "notes": ["BoltzTraP2 interpolated the bands from 120 irreducible k-points. The sums over the Fermi surface are at 300 K, without spin–orbit coupling. The plasma frequency is Drude's, unscreened. All electrons are taken to have one mean free path λ, which isn't calculated. Correlations that make electrons heavier are left out.", "These are the figures of the magnetic order that is given, and can change much with that order.", "The remaining notes are on the crystal's structure and ground state.", "r²SCAN puts the magnetic metals Cr, Fe and Co too low in energy beside many of their compounds, so one that has been made can seem unstable, most of all where that element is among its competing phases.", "r²SCAN can give a metal moments that are too large, or that the real one lacks, and can choose the wrong order."], "values": {"plasma_frequency_eV": 4.21, "rms_fermi_velocity_1e5_m_per_s": 4.53, "resistivity_times_mean_free_path_1e-16_ohm_m2": 13.8, "spin_polarisation_of_current_percent": 46}, "structure": {"cell": {"a": 6.395}, "sites": [["Hf", "8c", 0.25, 0.25, 0.25], ["Co", "4a", 0, 0, 0], ["Cu", "4b", 0.5, 0.5, 0.5]], "relaxed_in": "r²SCAN", "starting_structure": "a calculated one from the Alexandria database"}, "ground_state": {"method": "r²SCAN", "program": "dft", "energy_above_hull_meV_per_atom": 56, "magnetic_order": "ferromagnetic"}, "notes_on_the_results": {"notes": ["The mean plasma frequency is 3.59 eV for the majority spin and 2.20 eV for the minority spin, which add in squares. In these sums the two spins have 0.30 and 0.24 states per eV and atom, with root-mean-square velocities of 5.16 and 3.57 × 10⁵ m/s. With one relaxation time, the current's spin polarisation is 46%, in favour of the majority spin."]}, "run_times": {"this_property": ["r²SCAN single point with band energies, 2 runs (4 atoms, 15×15×15 k-mesh, spin-polarised): 30 s (bands at 47 k-points) and 34 s (bands at 120 k-points) on 4 vCPUs (Intel Xeon).", "r²SCAN single point with band energies (4 atoms, 15×15×15 k-mesh, bands at 320 k-points, spin-polarised): 18 s on 16 vCPUs (Intel Xeon).", "BoltzTraP2, band interpolation and Boltzmann transport, 2 runs (4 atoms, 7 bands): 8 s (47 irreducible k-points) and 10 s (120 irreducible k-points) on 4 vCPUs (AMD EPYC).", "Together these used 10 vCPU-minutes."]}}